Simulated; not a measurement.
{"formula": "Mg2Si", "space_group": "Fm-3m", "property": "relaxed structure and ground state", "method": {"name": "r²SCAN0", "program": "dft", "in_general": "The crystal is relaxed with density functional theory in a plane-wave PAW code, using r²SCAN0, a hybrid of r²SCAN with a quarter of exact exchange, with spin. DFT starts from a learned potential's guess (PET-MAD or PET-OMat) where that lies near the starting structure, and from the starting structure too where the guess goes far. A few collinear magnetic orders are tried wherever a moment survives, and the relaxation keeps the starting symmetry unless such an order lowers it. All this is at 0 K, for perfectly ordered crystals, without zero-point energy, spin–orbit coupling, a Hubbard U or long-range dispersion forces. Here r²SCAN relaxes each crystal first and searches its magnetic orders. r²SCAN0 then relaxes it again on a coarser k-mesh, and its energy is corrected to the usual mesh by the change that r²SCAN shows between the two. In HSE06, where we tested it, that leaves an error of about 2 meV per atom in an insulator, and up to 20 in a metal. Where both functionals give a crystal no moments and a gap of over 0.15 eV, and r²SCAN shows that the coarser mesh displaces its structure, that is corrected in the same way."}, "structure": {"cell": {"a": 6.324}, "sites": [["Mg", "8c", 0.25, 0.25, 0.25], ["Si", "4a", 0, 0, 0]], "relaxed_in": "r²SCAN0", "starting_structure": "a measured one from the Crystallography Open Database", "before_relaxation": {"space_group": "Fm-3m", "cell": {"a": 6.35}, "sites": [["Mg", "8c", 0.25, 0.25, 0.25], ["Si", "4a", 0, 0, 0]]}}, "values": {"volume_Å3_per_atom": 21.07, "density_g_per_cm3": 2.01, "formation_energy_eV_per_atom": -0.219, "band_gap_eV": 1.29, "least_direct_gap_eV": 3.5, "magnetic_order": "none"}, "measured": ["Measured at an unlisted temperature: a = 6.350 Å (Zeitschrift für Metallkunde 66, 605, 1975; COD 1537740). The relaxed volume is 1.2% smaller."], "notes_on_the_results": {"notes": ["Relaxed Mg₂Si: space group Fm-3m, 3 atoms in the primitive cell, 21.07 Å³ per atom, 2.01 g/cm³", "Neighbours: Mg has 4 Si at 2.74 Å and 6 Mg at 3.16 Å. Si has 8 Mg at 2.74 Å [cube].", "Formation energy: −0.219 eV per atom, from hcp Mg (space group P6_3/mmc) and Si (space group Fd-3m).", "Magnetism: no moments.", "r²SCAN had relaxed the crystal to 21.22 Å³ per atom.", "Band gap (r²SCAN0): 1.29 eV, indirect, from Γ to X. The least direct gap is 3.50 eV, at Γ. On this structure r²SCAN's gap is 0.44 eV, and its least direct gap is 2.48 eV."]}, "run_times": {"this_calculation": ["r²SCAN single point, 4 runs (3 atoms): from 1 s (864 k-points) to 2 s (9×9×9 k-mesh) on 4 vCPUs, summing to 6 s.", "r²SCAN relaxation (3 atoms, 7×7×7 k-mesh, 4 steps): 2 s on 4 vCPUs (Intel Xeon 6975P-C).", "r²SCAN0 relaxation (3 atoms, 5×5×5 k-mesh, 4 steps): 10 s on 16 vCPUs (Intel Xeon).", "r²SCAN single point with band energies, 4 runs (3 atoms, 7×7×7 k-mesh): from 1 s (bands at 17 k-points) to 2 s (bands at 72 k-points) on 4 vCPUs (Intel Xeon), summing to 5 s.", "r²SCAN0 single point (3 atoms, 6×6×6 k-mesh): 3 s on 16 vCPUs (Intel Xeon).", "r²SCAN0 single point with band energies (3 atoms, 6×6×6 k-mesh, bands at 1 k-point): 6 s on 16 vCPUs (Intel Xeon).", "Together these used 5.9 vCPU-minutes."]}}